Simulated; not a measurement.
{"property": "core-level binding energies and their shifts (XPS)", "surface": "bare Ir(111)", "species": "What this step leaves on the surface.", "step": "Dissociative adsorption, on bare Ir(111): MoO₂Cl₂ dissociates at its bond to Cl", "equation": "MoO₂Cl₂ → MoO₂Cl* + Cl*", "notation": "A star marks what is bound to the surface.", "molecules": ["MoO₂Cl₂, dichlorodioxomolybdenum"], "structure_from": "r²SCAN+rVV10 in our DFT code relaxed it, after a search with a learned potential. In that functional the step's energy is -2.70 eV, where a negative one is downhill. That doesn't show that the step occurs, and the product may have lower forms.", "series": ["Core levels after a step on several surfaces: MoO₂Cl₂ dissociates at its bond to Cl, changing the surface", "Core levels after a step on bare Ir(111): a precursor of Mo dissociates at its bond to Cl, changing the rest of the precursor", "Core levels after a step on bare Ir(111): MoO₂Cl₂ dissociates at its bond to L, changing which ligand L reacts", "Core levels after a step on bare Ir(111): MoO₂Cl₂ loses one Cl after another, the first as it arrives from the gas, changing the number of ligands already lost"], "slab": "The slab was cut from the bulk crystal, with 4 atomic layers. The lowest 2 are held at the bulk's places. Here its cell has 64 Ir, Mo, 2 O and 2 Cl in all, on 1.02 nm², which makes 0.98 of the added species per nm².", "definition": "A binding energy is the energy that takes one electron out of that atom's core shell, with the other electrons relaxed and the nuclei held, as in the main line of an X-ray photoelectron spectrum (XPS). It counts from the Fermi level. For a shift from a gas, the clean face's work function is added. A shift is this line less the other, so that a positive one is a higher binding energy. Its initial-state part is the change in the depth of the shell's Kohn–Sham level without a hole, and its final-state part is the rest, which is negative where the hole is better screened. Satellites, multiplets and vibrations are left out.", "method": "Plane-wave PAW DFT in VASP 6.6.1, in r²SCAN, RPBE and PBEsol, all on that one structure, with a cutoff of 450 eV, real-space projectors, Gaussian smearing of 0.15 eV, a shifted 3×3 mesh, and the Coulomb kernel cut off across the vacuum. The PAW files are Ir, Mo_sv, O and Cl_GW. Each energy is the difference of two self-consistent total energies, with and without the hole (ΔSCF). The hole is spherical and has no spin, and the rest of the core is frozen. The runs have no spin. The electron goes to the Fermi level. Our own classical correction, for a charge and its mirror image with the calculated dipole, takes out the repulsion of the hole's periodic images. Charges are Bader's, from critic2, and count the hole's own. They're only a rough guide to a shift, since a hole makes its atom's basin swell, and the border between two atoms of one element moves easily. So a species' gain of Bader electrons overstates what the hole draws from the slab, most of all where its atom is bonded to the surface. A bond here is a distance within about 0.4 Å of the sum of two covalent radii.", "scale": "The calculation gives only differences, so each functional is made to match one measured line of each element, which no shift depends on: Mo 3d5/2 at 227.9 eV from the Fermi level in molybdenum (as given by the X-Ray Data Booklet); Cl 2p3/2 at 207.39 eV in HCl gas (as given by Beach, 1985); O 1s at 539.9 eV in H2O gas (as given by Ozaki et al., 2016); Ir 4f7/2 at 60.8 eV from the Fermi level in iridium (as given by the X-Ray Data Booklet).", "known_errors": "Our lab check was on faces of metals, clean and with atoms or small molecules. r²SCAN missed 19 measured shifts of the substrate's own top atoms by 0.07 eV on average, or 20% of their mean size (RPBE by 0.06 eV and PBEsol by 0.06 eV), and by 0.1 at most, and had the right sign in 15 of the 15 of 0.2 eV or more. It missed 34 binding energies by 0.20 eV on average, or 0.05% (RPBE by 0.26 eV and PBEsol by 0.27 eV), and by 0.7 at most. In a change of those from one species or surface to another it missed by 0.29 eV, or 23% of the changes' mean size. That met our own marks. It had no case like this one, with such a species on this sort of substrate, so these values' errors may be larger. A transition metal's own line in a compound is less sure: r²SCAN missed 6 measured shifts of Ti, Cr, Fe and Co between gases by 0.45 eV on average, or 18% (HSE06 by 0.30 eV). The scale of Mo is set in a metallic crystal, and carries over to other materials less well. On such scales r²SCAN's binding energies of gases were off from measurements by -0.1 to +0.1 eV for Sn, -1.2 to -0.3 eV for Ti, -1.1 to -0.3 eV for Cr, +0.3 to +0.4 eV for Fe and +0.2 to +0.9 eV for Co (at most 0.3%), and no other element was tested. A distance between such a line and another element's has that error too, and shifts between like compounds should be surer. On the molecules by which we chose the PAW files, r²SCAN's shifts differed on average from those of all-electron PySCF, whose whole core relaxes, by 0.17 eV for Mo (3%; 4 molecules; 0.04 eV in the final-state part alone), 0.09 eV for Cl (3%; 7 molecules; 0.03 eV in the final-state part alone) and 0.03 eV for O (2%; 8 molecules; 0.05 eV in the final-state part alone). No all-electron calculation has tested the frozen core of Ir. In tests on Al, Cu or Ru, a line moved by 0.02 eV on average and 0.07 at most with the holes twice as far apart, at the same coverage (6 holes, in PBEsol); by 0.01 eV on average and 0.02 at most with a finer k-mesh (6 holes, in PBEsol); by 0.04 eV on average and 0.14 at most with a cutoff of 600 eV and exact projectors (6 holes, in r²SCAN). At the top of a tall species the holes' distance moved one by 0.11 eV. No thicker slab of a metal was tested. No shift of a surface species from a free molecule was checked against measurements, and such a one also has the error of the face's vacuum level. The lines are for this coverage, and include the field of the species in the other cells. In three PBEsol tests outside metals, a quarter of the coverage moved a line by 0.14 to 0.37 eV, or 14 to 27% of the species' change to the vacuum level. A line also depends on its structure: bonds 0.02 Å shorter moved one molecule's Hf 4f by 0.22 eV.", "substrate": {"about": "Its own lines are of a hole in a supercell of 64 atoms of the bulk crystal, at the slab's calculated lattice. The scales' crystals have lattices of their own, so even a pure metal's line can differ a little from the one that sets its scale.", "binding_energy_eV": {"Ir 4f7/2": {"r²SCAN": 60.81, "RPBE": 60.81, "PBEsol": 60.81}}, "clean_face's_work_function_eV": {"r²SCAN": 5.56, "RPBE": 5.35, "PBEsol": 5.64}, "work_function_with_the_species_in_r²SCAN_eV": 5.46}, "lines": [{"line": "Mo 3d5/2", "atom": "Mo1", "which_is": "Mo in ClMoO2, bonded to 2 O and Cl, and to Ir of the surface", "atoms_like_it_with_itself": 1, "bond_lengths_ang": {"O": [1.77, 1.77], "Cl": [2.26], "surface Ir": [2.46]}, "height_over_the_clean_face's_outermost_heavy_atom_ang": 2.2, "binding_energy_eV": {"r²SCAN": 229.67, "RPBE": 229.48, "PBEsol": 229.45}, "shifts": [{"from": "free MoO2Cl2's Mo bonded to 2 O and 2 Cl", "eV": {"r²SCAN": -4.38, "RPBE": -4.32, "PBEsol": -4.05}, "initial-state_part_in_r²SCAN_eV": -0.56, "final-state_part_in_r²SCAN_eV": -3.82}], "in_r²SCAN": {"bader_charge_without_and_with_the_hole_e": [2.0, 1.55], "species'_gain_of_bader_electrons_with_the_hole": 1.17, "correction_for_the_hole's_images_already_included_eV": 0.0}}, {"line": "Cl 2p3/2", "atom": "Cl2", "which_is": "Cl, bonded to 3 Ir of the surface", "atoms_like_it_with_itself": 1, "bond_lengths_ang": {"surface Ir": [2.46, 2.5, 2.51]}, "height_over_the_clean_face's_outermost_heavy_atom_ang": 1.9, "binding_energy_eV": {"r²SCAN": 198.71, "RPBE": 198.8, "PBEsol": 198.86}, "shifts": [{"from": "free MoO2Cl2's Cl bonded to Mo", "eV": {"r²SCAN": -2.27, "RPBE": -2.27, "PBEsol": -2.07}, "initial-state_part_in_r²SCAN_eV": 1.04, "final-state_part_in_r²SCAN_eV": -3.31}], "in_r²SCAN": {"bader_charge_without_and_with_the_hole_e": [-0.34, 0.02], "species'_gain_of_bader_electrons_with_the_hole": 0.69, "correction_for_the_hole's_images_already_included_eV": 0.0}}, {"line": "O 1s", "atom": "O3", "which_is": "O in ClMoO2, bonded to Mo, and to Ir of the surface", "atoms_like_it_with_itself": 2, "bond_lengths_ang": {"Mo": [1.77], "surface Ir": [2.1]}, "height_over_the_clean_face's_outermost_heavy_atom_ang": 2.2, "binding_energy_eV": {"r²SCAN": 530.07, "RPBE": 530.12, "PBEsol": 530.3}, "shifts": [{"from": "free MoO2Cl2's O bonded to Mo", "eV": {"r²SCAN": -2.76, "RPBE": -2.78, "PBEsol": -2.52}, "initial-state_part_in_r²SCAN_eV": 0.22, "final-state_part_in_r²SCAN_eV": -2.98}], "in_r²SCAN": {"bader_charge_without_and_with_the_hole_e": [-0.85, -0.62], "species'_gain_of_bader_electrons_with_the_hole": 0.85, "correction_for_the_hole's_images_already_included_eV": 0.0}}, {"line": "Cl 2p3/2", "atom": "Cl4", "which_is": "Cl in ClMoO2, bonded to Mo", "atoms_like_it_with_itself": 1, "bond_lengths_ang": {"Mo": [2.26]}, "height_over_the_clean_face's_outermost_heavy_atom_ang": 3.9, "binding_energy_eV": {"r²SCAN": 198.45, "RPBE": 198.49, "PBEsol": 198.49}, "shifts": [{"from": "free MoO2Cl2's Cl bonded to Mo", "eV": {"r²SCAN": -2.54, "RPBE": -2.58, "PBEsol": -2.44}, "initial-state_part_in_r²SCAN_eV": -0.21, "final-state_part_in_r²SCAN_eV": -2.33}], "in_r²SCAN": {"bader_charge_without_and_with_the_hole_e": [-0.49, 0.05], "species'_gain_of_bader_electrons_with_the_hole": 0.74, "correction_for_the_hole's_images_already_included_eV": -0.09}}, {"line": "Ir 4f7/2", "atom": "Ir5", "which_is": "surface Ir bonded to 9 Ir, and to Cl of the species", "atoms_like_it_with_itself": 3, "bond_lengths_ang": {"Ir": "2.63 to 2.82", "species Cl": [2.51]}, "height_over_the_clean_face's_outermost_heavy_atom_ang": 0.0, "binding_energy_eV": {"r²SCAN": 60.45, "RPBE": 60.45, "PBEsol": 60.47}, "shifts": [{"from": "the substrate's own line", "eV": {"r²SCAN": -0.36, "RPBE": -0.35, "PBEsol": -0.33}, "initial-state_part_in_r²SCAN_eV": -0.36, "final-state_part_in_r²SCAN_eV": 0.0}], "in_r²SCAN": {"bader_charge_without_and_with_the_hole_e": [0.06, -0.1], "range_of_the_like_atoms'_initial-state_shifts_from_this_one_eV": [-0.05, 0.05], "correction_for_the_hole's_images_already_included_eV": 0.0}}, {"line": "Ir 4f7/2", "atom": "Ir6", "which_is": "surface Ir bonded to 9 Ir, and to Mo of the species", "atoms_like_it_with_itself": 1, "bond_lengths_ang": {"Ir": "2.65 to 2.84", "species Mo": [2.46]}, "height_over_the_clean_face's_outermost_heavy_atom_ang": 0.1, "binding_energy_eV": {"r²SCAN": 60.6, "RPBE": 60.58, "PBEsol": 60.58}, "shifts": [{"from": "the substrate's own line", "eV": {"r²SCAN": -0.21, "RPBE": -0.23, "PBEsol": -0.23}, "initial-state_part_in_r²SCAN_eV": -0.34, "final-state_part_in_r²SCAN_eV": 0.13}], "in_r²SCAN": {"bader_charge_without_and_with_the_hole_e": [-0.28, -0.42], "correction_for_the_hole's_images_already_included_eV": 0.0}}, {"line": "Ir 4f7/2", "atom": "Ir7", "which_is": "surface Ir bonded to 9 Ir, and to O of the species", "atoms_like_it_with_itself": 2, "bond_lengths_ang": {"Ir": "2.68 to 2.84", "species O": [2.1]}, "height_over_the_clean_face's_outermost_heavy_atom_ang": 0.1, "binding_energy_eV": {"r²SCAN": 60.67, "RPBE": 60.67, "PBEsol": 60.68}, "shifts": [{"from": "the substrate's own line", "eV": {"r²SCAN": -0.14, "RPBE": -0.14, "PBEsol": -0.13}, "initial-state_part_in_r²SCAN_eV": -0.15, "final-state_part_in_r²SCAN_eV": 0.01}], "in_r²SCAN": {"bader_charge_without_and_with_the_hole_e": [0.11, -0.06], "correction_for_the_hole's_images_already_included_eV": 0.0}}], "agreement_of_the_functionals": {"shifts_whose_sign_they_agree_on": 7, "shifts_whose_sign_they_disagree_on": 0, "their_mean_span": "0.14 eV, or 8% of the shifts' mean size"}, "clean_face's_top_atoms'_binding_energies_in_r²SCAN_eV": ["Ir bonded to 9 Ir, 0.0 Å deep: 60.34", "Ir bonded to 12 Ir, 2.2 Å deep: 60.96"], "structure": {"about": "In Å, with z along the outward normal. The atoms with lines are numbered, and the rest of the species and the slab's nearest atoms follow.", "cell_ang": [[10.844, 0.0, 0.0], [-5.422, 9.391, 0.0], [0.0, 0.0, 21.0]], "atoms": ["Mo1 0.00 0.00 0.00", "Cl2 -2.46 3.32 -0.26", "O3 0.24 1.76 0.00", "Cl4 -1.32 -0.69 1.70", "Ir5 -1.03 4.12 -2.15", "Ir6 -1.12 -0.67 -2.09", "Ir7 0.32 1.79 -2.10", "O 1.61 -0.73 0.02", "Ir 1.71 -0.65 -2.09", "Ir -3.82 4.10 -2.15", "Ir -2.46 1.70 -2.16", "Ir 0.26 4.85 -4.32", "Ir -2.42 -2.97 -2.18", "Ir 0.30 6.44 -2.17", "Ir -3.78 -0.64 -2.17", "Ir 1.63 2.50 -4.32", "Ir 1.67 4.10 -2.18", "Ir -2.40 6.44 -2.19", "Ir -2.43 4.86 -4.36", "Ir -1.06 2.51 -4.33", "Ir 0.27 -3.00 -2.18", "Ir -2.42 0.19 -4.32", "Ir 3.03 1.75 -2.18", "Ir -1.07 -2.18 -4.36", "Ir 0.28 0.16 -4.33", "Ir 4.38 -0.63 -2.18"]}, "run_times": ["the ground state of a slab in VASP, in PBEsol and then RPBE and then r²SCAN (69 atoms): 1,409 s on 16 vCPUs (Intel Xeon).", "a core hole of a slab in VASP, in PBEsol and then RPBE and then r²SCAN, 7 runs (69 atoms): 1,722 to 3,535 s each on 16 vCPUs (AMD EPYC, Intel Xeon)."]}